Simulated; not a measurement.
{"formula": "Na2UO2Cl4", "space_group": "C2/m", "property": "refractive index and optical absorption", "method": {"name": "r²SCAN+rVV10 by independent particles, moved to HSE06's gap, without excitons, local fields, phonons or spin–orbit coupling", "program": "dft", "known_error": "In our tests on 54 crystals with direct gaps over 1.2 eV, it missed the refractive index measured below the gap by 3% on average, while Abbe numbers were about a quarter too high, and absorption near the edge was often only half the measured."}, "notes": ["With an empty 5f shell, the real absorption can begin far under HSE06's gap. UO₃'s begins about 1 eV under it (Wei et al., Chem. Sci. 16, 6744, 2025), and uranyl salts absorb from 2.5 eV (Skrodzki et al., Sci. Rep. 8, 11629, 2018), though our HSE06 gives UO₂F₂ a gap of 5.0 eV. If p, d or f levels of uranium form a band edge, spin–orbit coupling mixes them, which can brighten a weak or forbidden transition, though not one that parity forbids, and can shrink the spread between polarisations. r²SCAN+rVV10 misplaces the f levels of uranium, so the transitions from or to them are unreliable.", "The onsets share the error of HSE06's gap.", "Coordinates of k are in the reciprocal axes of the conventional cell.", "The remaining notes are on the crystal's structure and ground state.", "Where empty 5f levels set the gap, that in r²SCAN+rVV10 can be far narrower than a hybrid functional's, and we haven't tested it against measurement.", "With spin–orbit coupling a gap in r²SCAN+rVV10 is usually too narrow, so it needn't be nearer the real one than the gap without."], "caution": "Some of these results are doubtful; see the notes after them.", "structure": {"cell": {"a": 11.469, "b": 7.446, "c": 6.308, "beta": 106.11}, "sites": [["Na", "4i", 0.2249, 0, 0.6258], ["U", "2a", 0, 0, 0], ["O", "4i", 0.1324, 0, 0.904], ["Cl", "8j", 0.098, 0.244, 0.3062]], "relaxed_in": "r²SCAN+rVV10", "starting_structure": "a calculated one from the Alexandria database"}, "values": {"refractive_index_at_long_wavelengths": 1.6, "electronic_permittivity": 2.55, "refractive_index_at_589_nm": 1.63, "refractive_index_at_589_nm_by_polarisation": {"at 20° from a": 1.6, "along b": 1.63, "at 36° from c": 1.66}, "birefringence_at_long_wavelengths": 0.041, "birefringence_at_589_nm": 0.063, "abbe_number": 26, "onset_of_direct_absorption_at_1_per_μm_eV": 4.26, "onset_above_band_gap_eV": 0.17, "onset_of_direct_absorption_at_10_per_μm_eV": 4.35, "direct_absorption_at_589_nm_per_μm": 0, "efficiency_of_an_ideal_solar_cell_0.5_μm_thick_by_direct_absorption_percent": 0.0}, "ground_state": {"method": "r²SCAN+rVV10", "program": "dft", "energy_above_hull_meV_per_atom": 57, "magnetic_order": "none"}, "notes_on_the_results": {"notes": ["Every transition is moved up by 1.54 eV, which makes the least direct gap 4.11 eV, as in HSE06. That is also its band gap, to within 0.02 eV.", "The transition across r²SCAN+rVV10's least direct gap, at a point near k = (0, 0.71, 0), is forbidden or nearly so: its Kane energy 2|p|²/m is under 0.01 eV. No transition at that point up to 3.0 eV higher has a mean Kane energy of 1 eV.", "Some polarisation reaches 1 per μm at 4.25 eV, and at 4.42 eV all of them do, a spread of 0.17 eV. The first polarisation lies along b and the last at 14° from a, 90° apart.", "Up to 11 eV, the mean ε₂, smoothed by 0.1 eV, has 5 peaks, of which the lowest in energy and the most prominent are 1.7 at 4.5 eV, 1.1 at 6.4 eV, 1.5 at 8.2 eV and 3.7 at 9.2 eV.", "Spin–orbit coupling, which is left out, narrows the least direct gap by 0.26 eV, and may move the onsets by as much.", "A uranyl group also absorbs light from about 2.5 eV (Skrodzki et al., 2018, Sci. Rep. 8, 11629), by an excitation within the group, which a band gap leaves out."]}, "run_times": {"this_property": ["HSE06 single point with band energies (9 atoms, 36 k-points, bands at 5 k-points): 43 s on 16 vCPUs (AMD EPYC).", "r²SCAN+rVV10 single point with independent-particle optics (9 atoms, 64 k-points, 95 bands, k·p interpolation between the k-points): 57 s on 4 vCPUs (Intel Xeon).", "r²SCAN+rVV10 single point with independent-particle optics (9 atoms, 64 k-points, 1 k-point for the optics, 32 empty bands): 37 s on 4 vCPUs (Intel Xeon).", "Together these used 18 vCPU-minutes."]}}